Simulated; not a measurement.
{"formula": "BaAu2SiSeS3", "space_group": "P1", "property": "second-order optical susceptibility", "method": {"name": "r²SCAN perturbation theory to third order, for the electrons at low frequency with the ions held, on the structure from r²SCAN+rVV10", "program": "The DFT code, with our own scripts for the figures over directions", "known_error": "In our tests on CdTe, ZnGeP₂, GaAs and ZnO, whose gaps in r²SCAN are under 1.5 eV, the largest entries were 1.2, 1.2, 1.35 and 3.2 times those measured with infrared light (ZnO's by Zu et al., arXiv:2304.14532), and a smaller entry was far rougher."}, "notes": ["The response has local fields but no excitons, and keeps r²SCAN's own gap, which is about 1.2 eV on its k-mesh, though a mesh can miss the band edges.", "d is half of χ⁽²⁾, in Voigt's notation with x along a and y in the plane of a and b. Symmetry, and Kleinman's at low frequency, gives the entries that aren't listed, and all change sign in the inverted crystal.", "A powder's d is Kurtz and Perry's root mean square over orientations, which ignores phase matching. The largest d is a size, without its sign.", "The values leave out spin–orbit coupling."], "caution": "The crystal's structure or ground state is in some doubt; see the notes after the results.", "structure": {"cell": {"a": 6.352, "b": 6.367, "c": 6.447, "alpha": 77.94, "beta": 60.27, "gamma": 61.08}, "sites": [["Ba", "1a", 0, 0, 0], ["Au", "1a", 0.4895, 0.3261, 0.6818], ["Au", "1a", 0.5009, 0.692, 0.3294], ["Si", "1a", 0.9874, 0.5014, 0.5129], ["Se", "1a", 0.3658, 0.4876, 0.1703], ["S", "1a", 0.0194, 0.5103, 0.827], ["S", "1a", 0.6451, 0.8274, 0.5206], ["S", "1a", 0.9611, 0.1812, 0.5011]], "relaxed_in": "r²SCAN+rVV10", "starting_structure": "a calculated one from the Open Quantum Materials Database"}, "values": {"powder_d_pm_per_V": 7.54, "largest_d_with_pump_and_harmonic_polarised_alike_pm_per_V": 12.2, "light_polarised_for_that_d": "at θ = 32° from z and φ = 177° from x", "d_pm_per_V": {"d13": 8.71, "d12": -7.64, "d33": -3.46, "d32": 3.16, "d16": -2.38, "d23": -1.26, "d22": 1.12, "d14": -0.88, "d11": 0.69, "d31": -0.02}, "refractive_indices_for_light_polarised": {"at θ = 67° from z and φ = −91° from x": 2.38, "at θ = 24° from z and φ = 103° from x": 2.446, "at θ = 85° from z and φ = 1° from x": 2.612}, "miller_ratio_pm_per_V": 0.055}, "ground_state": {"method": "r²SCAN+rVV10", "program": "dft", "energy_above_hull_meV_per_atom": 68, "magnetic_order": "none"}, "notes_on_the_results": {"notes": ["Miller's ratio is the powder's d over the cube of the mean linear susceptibility. The run bounds its own numerical error at 0.01 pm/V in an entry of d.", "The remaining notes are on the crystal's structure and ground state.", "At its size, the gap in r²SCAN+rVV10 is typically 20 to 40% too narrow, by our tests, and can be under half the real one."]}, "run_times": {"this_property": ["r²SCAN DFPT Raman tensors and χ⁽²⁾ with their ground state (8 atoms, 4×4×4 k-mesh, 6×6×6 k-mesh for the density and further k-points of its own for the field's response): 12 min on 16 vCPUs (Intel Xeon)."]}}